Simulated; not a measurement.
{"formula": "Sr2Pd4Sn3Ge", "space_group": "P-4m2", "property": "Bader charges", "method": {"name": "r²SCAN, with Bader's analysis of the density", "program": "our DFT code", "known_error": "In our tests on over 100 crystals, our DFT code's and VASP's mean charges of an element differed by 0.01 e in the median, and by about 0.3 e at most, in perchlorates, where our DFT code's match a calculation with all the electrons."}, "notes": ["Sites are numbered by element in the order of the structure's list, and are given only where an element's atoms differ by 0.05 e or more.", "A Bader charge is not an oxidation state: in a salt it's usually smaller, and in an alloy it also counts how the atoms share the space.", "Our own script averages the atoms' charges, and gives any maximum of the density on a bond between two like atoms of a non-metal or metalloid to those atoms.", "Electrons between the atoms, as in an electride, count as an atom's unless the density has a maximum there.", "The values leave out spin–orbit coupling."], "structure": {"cell": {"a": 4.601, "c": 10.642}, "sites": [["Sr", "2g", 0, 0.5, 0.2532], ["Pd", "1a", 0, 0, 0], ["Pd", "1b", 0.5, 0.5, 0], ["Pd", "2g", 0, 0.5, 0.6225], ["Sn", "1c", 0.5, 0.5, 0.5], ["Sn", "2g", 0, 0.5, 0.8748], ["Ge", "1d", 0, 0, 0.5]], "relaxed_in": "r²SCAN", "starting_structure": "a calculated one from the Alexandria database"}, "values": {"mean_charges_e": {"Sr": 1.43, "Pd": -0.83, "Sn": 0.2, "Ge": -0.12}, "charges_of_unlike_sites_e": {"Pd1": -0.76, "Pd2": -0.76, "Pd3": -0.91, "Sn1": 0.25, "Sn2": 0.18}, "mean_basin_volumes_Å3": {"Sr": 19.4, "Pd": 23.6, "Sn": 23.7, "Ge": 21.3}}, "ground_state": {"method": "r²SCAN", "program": "our DFT code", "energy_above_hull_meV_per_atom": 30, "magnetic_order": "none"}, "run_times": {"this_property": ["Our DFT code, r²SCAN single point with Bader charges (10 atoms, 384 k-points): 44 s on 4 vCPUs (AMD EPYC)."]}}